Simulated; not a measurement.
{"material": "amorphous Sn₆₁Ga₁₈In₁₂Zn₉ oxide", "nominal_atomic_percent": {"Ga": 6.52, "In": 4.35, "O": 63.77, "Sn": 22.1, "Zn": 3.26}, "how_its_cells_were_made": "The learned potential PET-MAD-S 1.6 cooled 6 melts of about 99 atoms (starting temperature 3400 to 3600 K) at 74 to 79 K/ps, with its pressure corrected to DFT's, to 45% of their starting temperature, and then to 300 K in a few ps. VASP, in r²SCAN+rVV10 without spin, then relaxed each glass's atoms and volume at 0 K. Springs kept the hot anions from pairing. So fast a quench leaves more disorder than a real glass has, and the composition may really crystallise or unmix.", "cells": 6, "density": {"method": "The volume that VASP's r²SCAN+rVV10 gave after the learned potential's quench.", "known_error": "It was 4% from the measured density (root mean square) in 45 oxide glasses and dense films.", "g_per_cm3": 6.41}, "thermal_conductivity": {"method": "Calculated by the harmonic theory of Allen and Feldman, in r²SCAN+rVV10 without spin, by our plane-wave PAW DFT code. That relaxed each cell's atoms again at its volume, to 0.003 eV/Å, and found its force constants by perturbation theory, at 500 eV and Γ. They were interpolated to 4×4×4 wavevectors, with the long-ranged forces of the Born charges. A mode's diffusivity sums its couplings to the others by the heat flux, and we gave that sum's delta function a Gaussian's standard deviation of 1 to 1.1 meV, which is four spacings of the lower half of the modes. The modes have Bose–Einstein statistics, and the structure is frozen at every temperature. Anharmonicity, the long free paths of sound waves, any electrons' heat and a film's interfaces are left out.", "known_error": "It usually reads low, and it failed its check on films. For about 55 bulk oxide glasses at room temperature, it gave a median 0.8 of the measured value, and 0.65 to 1.1 for eight in ten. About a quarter of those were measured as diffusivities, which we multiplied by our own heat capacities. For 19 oxide and nitride films the median was 0.8 too, but that range was 0.5 to 1.6, and it predicted the changes between one laboratory's films no better than assuming none. In–Zn and In–Ga–Zn oxides read 0.45 to 0.75, and no oxide of Hf or Zr could be checked. Other temperatures are nearly unchecked, and the cold values can be much lower still, as Si₃N₄'s was at 100 K.", "numerical_tests": "In tests on three to fourteen oxide cells each, other k-points, a higher cutoff or HSE06 moved the value at 300 K by under 2%. Twice the atoms moved Al₂O₃'s by 2%, and SiO₂'s by −1 ± 8%. VASP's force constants, with our own sum, agreed within 3% in two cells.", "at_300_k_w_per_m_k": 0.824, "its_standard_error_over_the_cells": 0.008, "by_cell_at_300_k_w_per_m_k": {"1": 0.847, "2": 0.796, "3": 0.82, "4": 0.84, "5": 0.829, "6": 0.812}, "thermal_diffusivity_at_300_k_mm2_per_s": 0.327, "by_temperature_w_per_m_k": {"100 K": 0.445, "150 K": 0.595, "200 K": 0.699, "250 K": 0.772, "300 K": 0.824, "400 K": 0.888, "500 K": 0.923, "600 K": 0.944}}, "minimum_thermal_conductivity": {"method": "Cahill and Pohl's formula, for comparison, with the speeds of sound from Voigt's averages of VASP's r²SCAN+rVV10 elastic constants. For those a learned potential proposed how the ions follow a strain.", "known_error": "For about 75 oxides and nitrides, the value at 300 K was a median 1.0 times the measured one, and 0.7 to 1.6 for eight in ten. Such cells' Young's moduli average about a fifth under the measured ones, so the speeds are probably a tenth low.", "longitudinal_and_transverse_speeds_km_per_s": [5.28, 2.74], "at_300_k_w_per_m_k": 0.98, "at_high_temperature_w_per_m_k": 1.1}, "thermodynamics": {"method": "Our harmonic sums over the same r²SCAN+rVV10 modes of our DFT code, at constant volume.", "known_error": "They weren't checked against measurements. They leave out anharmonicity, expansion, the glass transition and the configurational entropy.", "heat_capacity_j_per_g_k": {"100 K": 0.166, "150 K": 0.247, "200 K": 0.31, "250 K": 0.358, "300 K": 0.393, "400 K": 0.438, "500 K": 0.463, "600 K": 0.478}, "vibrational_entropy_at_300_k_j_per_k_and_mole_of_atoms": 20.1, "zero_point_energy_mev_per_atom": 67.5}, "vibrations": {"method": "Our sums over the same harmonic r²SCAN+rVV10 modes and Allen–Feldman diffusivities of our DFT code, with the cells pooled. A participation ratio is 1 where all atoms share a mode's energy equally.", "known_error": "They weren't checked against measurements. In four cells of various glasses, VASP's wavenumbers agreed within about 5 cm⁻¹ (root mean square). So small a cell describes the lowest band poorly, and overstates a localised mode's participation ratio.", "columns": ["per cent of the modes", "their mean diffusivity in mm²/s", "per cent of the conductivity at 300 K", "their mean participation ratio at Γ", "per cent of the infrared intensity at Γ, by the Born charges of every cell"], "by_wavenumber_per_cm": {"0 to 50": [1.4, 0.959, 5.5, 0.16, 0.1], "50 to 100": [7.6, 0.503, 15.2, 0.26, 1.2], "100 to 150": [10.3, 0.432, 17.4, 0.32, 1.8], "150 to 200": [9.7, 0.403, 14.9, 0.38, 4.2], "200 to 250": [9.4, 0.332, 11.4, 0.41, 6.8], "250 to 300": [8.4, 0.268, 7.8, 0.39, 9.0], "300 to 350": [6.6, 0.215, 4.7, 0.34, 8.3], "350 to 400": [5.3, 0.196, 3.2, 0.26, 8.0], "400 to 450": [5.6, 0.216, 3.5, 0.24, 11.8], "450 to 500": [6.0, 0.253, 4.1, 0.27, 11.7], "500 to 550": [6.0, 0.263, 3.9, 0.27, 10.6], "550 to 600": [5.8, 0.246, 3.1, 0.25, 9.3], "600 to 650": [5.3, 0.22, 2.3, 0.22, 6.7], "650 to 700": [4.8, 0.196, 1.7, 0.17, 4.8], "700 to 750": [4.2, 0.14, 0.9, 0.14, 3.2], "750 to 800": [2.7, 0.077, 0.3, 0.08, 1.9], "800 to 850": [0.8, 0.015, 0.0, 0.03, 0.5], "850 to 900": [0.1, 0.003, 0.0, 0.02, 0.0]}}, "dielectric_response": {"method": "Perturbation theory in r²SCAN+rVV10 by our DFT code, on a shifted 2×2×2 mesh, with the ions' part from the harmonic modes at Γ. One soft mode can dominate that part in a cell, so these are medians over every cell.", "known_error": "These weren't themselves checked against measurements. In 356 oxide cells both constants were a median 2% above those of a method in VASP, whose static constant erred by about 25% against measured oxides. That one was 1.6 to 1.8 times too high for five of nine films with much La or Zr, and only 0.4 to 0.6 of the four highest measured constants, those of Nb₂O₅, SrTa₂O₆, LaLuO₃ and a bismuth borate.", "electronic_dielectric_constant": 4.26, "static_dielectric_constant": 14.9, "mean_born_charges_e": {"Ga": 3.11, "In": 3.38, "O": -2.07, "Sn": 4.07, "Zn": 2.25}}, "run_times": ["r²SCAN+rVV10 relaxation, perturbation theory with a field and Allen–Feldman sums in our DFT code, 6 runs (97 to 102 atoms): 590 to 737 s each on 16 vCPUs (AMD EPYC)."]}